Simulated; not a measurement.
{"material": "amorphous Hf₀.₇Zr₀.₃O₁.₄₅N₀.₃₆ on GaN", "family": "amorphous insulators on GaN and silicon carbide", "design": {"channel": "GaN", "host": "Hf", "guest": "Zr", "share": 0.3, "nitrogen": 0.2}, "what": "one cell of amorphous Hf₀.₇Zr₀.₃O₁.₄₅N₀.₃₆", "formula": "Hf26Zr11N14O53", "method": "Quenched from the melt with the learned potential PET-MAD, which also gave the vibrations, and relaxed with its cell in r²SCAN (our DFT code). The gap with vibrations is from one snapshot, so its difference from the gap at rest is noisy. A gap is at Γ. It passes over one filled level for every 20 anions, and up to as many empty ones that are spread over fewer than ten atoms. The optical permittivity is from r²SCAN in VASP.", "check_against_measurements": {"summary": "Barriers for holes were compared with 18 photoemission values from three groups, mostly of simple oxides on GaN. A change of insulator within one group's values was 0.63 eV off, against 1.03 eV for predicting no change, but among the metal oxides alone it was hardly better than predicting no change. Barriers for electrons failed the same check (1.6 eV off, no better than no change), and oxynitrides, the interface's own dipole and the other properties are unchecked.", "properties": {"barrier for holes": {"bar": "missed, with an error in a change of 0.63 eV, where 0.5 was allowed and predicting no change gives 1.03", "least_change_taken_as_resolved": "0.65 eV"}}, "failed": {"barrier for electrons": "an error in a change of 1.63 eV, against a bar of 0.50 and 1.60 for predicting no change"}}, "known_limit": "Against 12 measured cases on GaN and SiC, ten of this method's conduction edges were within about 0.8 eV, as often high as low. MgO's was about 3 eV too low, and that of an oxide of Al and Ti 1.5 eV too high. So a change in the barrier for electrons between insulators was no better than predicting none.", "caveats": ["By our own rule, a cell is partly crystallised if its cations' strongest Bragg peak is over half a perfect crystal's. Glassy ones have 0.15 to 0.4 of it, and some lie between.", "The hybrid's gaps of these glasses can miss those of real films by about 2 eV either way. Silica's is 9.9 eV against a measured 8.9 (Afanas'ev and Stesmans, 2000), and MgO's barriers on GaN are 2.3 eV for holes and 0.1 for electrons, against a measured 1.2 and 2.8 (Supardan and colleagues, 2019)."], "quench_ps": 13.8, "partly_crystallised": false, "density_g_cm3": 8.132, "optical_permittivity_zz": 4.986, "gap_ev": {"r2scan": 3.269, "hse06": 4.089, "dielectric_dependent_pbe0": 4.443, "dielectric_dependent_pbe0_with_vibrations": 4.032}, "cations": {"Hf": {"anions_around": 6.154, "median_bond_angstrom": 2.115}, "Zr": {"anions_around": 6.091, "median_bond_angstrom": 2.135}}, "largest_force_left_ev_angstrom": 0.046, "structure_from_learned_potential": {"lattice_angstrom": [[11.071, 0.0, 0.0], [0.0, 11.071, 0.0], [0.0, 0.0, 11.071]], "sites_fractional": [["Hf", 0.2626, 0.8976, 0.9026], ["Hf", 0.1282, 0.4933, 0.1773], ["O", 0.3904, 0.2955, 0.9603], ["O", 0.0549, 0.6254, 0.0688], ["O", 0.0755, 0.0376, 0.6784], ["O", 0.5991, 0.4089, 0.9312], ["N", 0.9527, 0.5137, 0.461], ["Hf", 0.1148, 0.6173, 0.4631], ["O", 0.1819, 0.4774, 0.5986], ["Zr", 0.8675, 0.6026, 0.6006], ["Hf", 0.779, 0.9251, 0.6529], ["O", 0.5001, 0.0529, 0.5273], ["Zr", 0.4659, 0.9244, 0.6642], ["Zr", 0.9291, 0.2817, 0.0578], ["Hf", 0.2372, 0.1274, 0.6946], ["Hf", 0.5504, 0.2351, 0.8655], ["O", 0.499, 0.4347, 0.1773], ["O", 0.1185, 0.1844, 0.3966], ["O", 0.1043, 0.9663, 0.236], ["N", 0.516, 0.5323, 0.5268], ["O", 0.2826, 0.9419, 0.7009], ["Hf", 0.822, 0.0142, 0.1092], ["Hf", 0.0098, 0.0357, 0.3857], ["O", 0.1726, 0.5206, 0.8474], ["Zr", 0.8142, 0.5317, 0.2281], ["O", 0.0059, 0.5904, 0.7197], ["N", 0.1712, 0.6606, 0.284], ["Zr", 0.2852, 0.2401, 0.3541], ["O", 0.2288, 0.7133, 0.5834], ["O", 0.345, 0.0467, 0.0225], ["O", 0.4809, 0.6652, 0.0512], ["O", 0.6046, 0.1168, 0.9922], ["O", 0.1828, 0.4047, 0.3388], ["O", 0.3491, 0.0634, 0.337], ["Hf", 0.7748, 0.4571, 0.885], ["O", 0.5223, 0.3365, 0.7057], ["Hf", 0.603, 0.7293, 0.1993], ["Hf", 0.07, 0.4025, 0.7405], ["O", 0.6824, 0.8806, 0.063], ["O", 0.9272, 0.8454, 0.0403], ["N", 0.7419, 0.7485, 0.5596], ["N", 0.8524, 0.8598, 0.8043], ["Zr", 0.2875, 0.5852, 0.7111], ["Hf", 0.2763, 0.9944, 0.185], ["O", 0.46, 0.3065, 0.3975], ["O", 0.7262, 0.2633, 0.8257], ["O", 0.6602, 0.6445, 0.8568], ["Hf", 0.0617, 0.6618, 0.886], ["O", 0.8078, 0.4163, 0.0652], ["O", 0.186, 0.2717, 0.7972], ["O", 0.4243, 0.1331, 0.7477], ["O", 0.8864, 0.6122, 0.9107], ["O", 0.6533, 0.8426, 0.3394], ["Hf", 0.1195, 0.8598, 0.6133], ["O", 0.2853, 0.7232, 0.8388], ["Hf", 0.8367, 0.7971, 0.3982], ["Hf", 0.5492, 0.4709, 0.3454], ["O", 0.979, 0.3093, 0.6101], ["N", 0.4554, 0.8902, 0.8801], ["N", 0.43, 0.5362, 0.8155], ["Hf", 0.7286, 0.2112, 0.3517], ["O", 0.1659, 0.0611, 0.8917], ["N", 0.217, 0.829, 0.0773], ["Hf", 0.0437, 0.7948, 0.1733], ["O", 0.2859, 0.5329, 0.0978], ["O", 0.6263, 0.9753, 0.7155], ["O", 0.142, 0.9533, 0.4696], ["O", 0.8999, 0.1953, 0.4064], ["O", 0.4553, 0.8425, 0.4864], ["Hf", 0.5178, 0.9688, 0.0297], ["Zr", 0.5086, 0.9705, 0.3581], ["Hf", 0.4857, 0.7076, 0.8652], ["Zr", 0.2321, 0.212, 0.9871], ["O", 0.2458, 0.1851, 0.173], ["N", 0.4428, 0.8817, 0.1929], ["O", 0.8299, 0.1791, 0.1852], ["O", 0.1098, 0.3371, 0.0535], ["N", 0.6814, 0.23, 0.5317], ["N", 0.9942, 0.7504, 0.5149], ["O", 0.6281, 0.0812, 0.2786], ["O", 0.9666, 0.4026, 0.2339], ["O", 0.4628, 0.6509, 0.3008], ["Hf", 0.4948, 0.2277, 0.5646], ["Hf", 0.5756, 0.5077, 0.6951], ["Hf", 0.7859, 0.758, 0.9433], ["Zr", 0.3231, 0.7021, 0.1768], ["N", 0.7626, 0.4675, 0.6915], ["O", 0.7348, 0.6483, 0.1026], ["O", 0.9175, 0.6905, 0.2662], ["O", 0.7096, 0.3829, 0.306], ["N", 0.6847, 0.6142, 0.3366], ["O", 0.8669, 0.9602, 0.4873], ["Hf", 0.5726, 0.7055, 0.4862], ["Hf", 0.9743, 0.0058, 0.8346], ["N", 0.9254, 0.1032, 0.9865], ["O", 0.8916, 0.9315, 0.2614], ["Hf", 0.804, 0.2595, 0.6629], ["O", 0.5066, 0.7337, 0.6795], ["Zr", 0.4446, 0.4675, 0.0146], ["Zr", 0.0123, 0.3434, 0.4187], ["O", 0.9391, 0.3638, 0.8678], ["O", 0.299, 0.2123, 0.5472], ["O", 0.0904, 0.8381, 0.8216], ["O", 0.8561, 0.0877, 0.7126]]}, "structure_after_r2scan": {"lattice_angstrom": [[11.36, -0.305, 0.035], [-0.305, 11.039, -0.091], [0.035, -0.091, 10.9]], "sites_fractional": [["Hf", 0.2667, 0.8987, 0.9019], ["Hf", 0.1321, 0.4884, 0.1722], ["O", 0.3867, 0.2989, 0.9679], ["O", 0.0529, 0.613, 0.063], ["O", 0.0828, 0.0367, 0.6712], ["O", 0.5973, 0.4191, 0.9203], ["N", 0.9483, 0.5056, 0.4522], ["Hf", 0.1105, 0.6131, 0.4619], ["O", 0.1754, 0.4721, 0.5968], ["Zr", 0.8659, 0.5942, 0.5944], ["Hf", 0.7819, 0.9226, 0.6589], ["O", 0.4851, 0.064, 0.532], ["Zr", 0.4669, 0.9348, 0.6685], ["Zr", 0.9314, 0.2809, 0.0544], ["Hf", 0.2444, 0.1279, 0.6943], ["Hf", 0.5399, 0.2374, 0.867], ["O", 0.5286, 0.4688, 0.1648], ["O", 0.118, 0.1837, 0.4162], ["O", 0.0965, 0.9581, 0.2344], ["N", 0.5293, 0.5314, 0.5303], ["O", 0.2837, 0.9418, 0.6988], ["Hf", 0.8371, 0.0025, 0.1079], ["Hf", 0.0122, 0.0302, 0.3922], ["O", 0.1659, 0.5258, 0.8435], ["Zr", 0.8185, 0.5301, 0.2269], ["O", 0.9979, 0.5748, 0.7174], ["N", 0.1691, 0.6586, 0.2807], ["Zr", 0.2799, 0.2421, 0.3601], ["O", 0.2252, 0.7091, 0.5829], ["O", 0.3434, 0.0451, 0.0305], ["O", 0.4808, 0.6783, 0.0517], ["O", 0.5852, 0.1306, 0.0003], ["O", 0.1787, 0.4016, 0.3345], ["O", 0.3502, 0.0724, 0.3368], ["Hf", 0.7753, 0.4451, 0.8864], ["O", 0.5221, 0.3372, 0.7032], ["Hf", 0.6074, 0.7239, 0.2012], ["Hf", 0.0695, 0.3938, 0.7387], ["O", 0.6815, 0.8855, 0.0635], ["O", 0.9285, 0.8367, 0.0487], ["N", 0.7438, 0.745, 0.5647], ["N", 0.8546, 0.8672, 0.8131], ["Zr", 0.286, 0.5856, 0.7114], ["Hf", 0.2697, 0.9929, 0.1907], ["O", 0.4567, 0.3148, 0.3845], ["O", 0.7165, 0.257, 0.8277], ["O", 0.6518, 0.6615, 0.8496], ["Hf", 0.0498, 0.6572, 0.879], ["O", 0.8092, 0.4137, 0.0666], ["O", 0.1832, 0.2696, 0.7946], ["O", 0.4191, 0.1318, 0.7594], ["O", 0.8764, 0.6118, 0.9059], ["O", 0.6494, 0.8452, 0.3449], ["Hf", 0.1233, 0.8565, 0.6099], ["O", 0.2936, 0.728, 0.8338], ["Hf", 0.8301, 0.7934, 0.3954], ["Hf", 0.5583, 0.474, 0.3435], ["O", 0.9679, 0.3102, 0.6068], ["N", 0.4563, 0.901, 0.8822], ["N", 0.427, 0.5397, 0.8175], ["Hf", 0.7328, 0.2105, 0.34], ["O", 0.1735, 0.0577, 0.8886], ["N", 0.2207, 0.8224, 0.0776], ["Hf", 0.0536, 0.7816, 0.1688], ["O", 0.2939, 0.5287, 0.1044], ["O", 0.6319, 0.9825, 0.7037], ["O", 0.1469, 0.9459, 0.4617], ["O", 0.9008, 0.1861, 0.3898], ["O", 0.4578, 0.8458, 0.4923], ["Hf", 0.5168, 0.9747, 0.0409], ["Zr", 0.5006, 0.9722, 0.3626], ["Hf", 0.483, 0.719, 0.8638], ["Zr", 0.229, 0.2088, 0.9915], ["O", 0.2312, 0.1799, 0.1782], ["N", 0.4327, 0.8833, 0.201], ["O", 0.8184, 0.1736, 0.1681], ["O", 0.1128, 0.3357, 0.0481], ["N", 0.6834, 0.2265, 0.5246], ["N", 0.9949, 0.7397, 0.5199], ["O", 0.6168, 0.0855, 0.2809], ["O", 0.9678, 0.396, 0.2268], ["O", 0.4686, 0.6517, 0.3094], ["Hf", 0.5008, 0.2413, 0.5507], ["Hf", 0.5795, 0.5118, 0.705], ["Hf", 0.7825, 0.755, 0.9452], ["Zr", 0.3285, 0.7059, 0.1833], ["N", 0.7589, 0.4635, 0.6942], ["O", 0.7364, 0.6485, 0.1032], ["O", 0.9206, 0.6917, 0.2688], ["O", 0.7107, 0.3841, 0.3062], ["N", 0.695, 0.6213, 0.3385], ["O", 0.8819, 0.9503, 0.5005], ["Hf", 0.5727, 0.7113, 0.4932], ["Hf", 0.9838, 0.0086, 0.8315], ["N", 0.9486, 0.1005, 0.9917], ["O", 0.88, 0.9403, 0.2722], ["Hf", 0.7991, 0.254, 0.6642], ["O", 0.5043, 0.741, 0.6786], ["Zr", 0.4456, 0.4755, 0.0092], ["Zr", 0.0106, 0.3371, 0.4137], ["O", 0.9346, 0.3554, 0.8664], ["O", 0.308, 0.2218, 0.55], ["O", 0.0919, 0.8317, 0.819], ["O", 0.8653, 0.0911, 0.717]]}, "run_times": ["r²SCAN and HSE06 on the channel's crystal in our DFT code (4 atoms): 11 s on 16 vCPUs (Intel Xeon).", "melt, quench and vibrations of the glass with PET-MAD, 6 runs (104 atoms): 1,671 to 1,793 s each on 4 vCPUs (AMD EPYC).", "r²SCAN relaxation of the glass in our DFT code, 6 runs (104 atoms): 135 to 798 s each on 16 vCPUs (AMD EPYC, Intel Xeon).", "levels of the glass in our DFT code, once with HSE06 and twice with dielectric-dependent PBE0, 6 runs (104 atoms): 417 to 1,026 s each on 16 vCPUs (AMD EPYC, Intel Xeon).", "melt and quench of the insulator on the channel with PET-MAD, 10 runs (289 atoms): 794 to 3,330 s each on 16 vCPUs (AMD EPYC, Intel Xeon).", "r²SCAN relaxation of the stack in our DFT code, 10 runs (379 atoms): 607 to 1,836 s each on 16 vCPUs (AMD EPYC, Intel Xeon)."]}